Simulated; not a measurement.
{"formula": "Cs2KAlCl6", "space_group": "Fm-3m", "property": "refractive index and optical absorption", "method": {"name": "r²SCAN+rVV10 by independent particles, moved to HSE06's gap, without excitons, local fields, phonons or spin–orbit coupling", "program": "dft", "known_error": "In our tests on 54 crystals with direct gaps over 1.2 eV, it missed the refractive index measured below the gap by 3% on average, while Abbe numbers were about a quarter too high, and absorption near the edge was often only half the measured."}, "notes": ["The onsets rest on HSE06's gap, which is too narrow in such halides, and leave out excitons, which lower a real edge and so take back part of that error. In our tests on five, that gap lay from 1.5 eV under the measured edge of absorption to 0.3 above it.", "The remaining notes are on the crystal's structure and ground state.", "The gap of a halide in r²SCAN+rVV10 is typically 25 to 35% too narrow, by our tests."], "structure": {"cell": {"a": 10.535}, "sites": [["Cs", "8c", 0.25, 0.25, 0.25], ["K", "4a", 0, 0, 0], ["Al", "4b", 0.5, 0.5, 0.5], ["Cl", "24e", 0.2789, 0, 0]], "relaxed_in": "r²SCAN+rVV10", "starting_structure": "a calculated one from the Open Quantum Materials Database"}, "values": {"refractive_index_at_long_wavelengths": 1.67, "electronic_permittivity": 2.79, "refractive_index_at_589_nm": 1.69, "abbe_number": 51, "onset_of_direct_absorption_at_1_per_μm_eV": 6.65, "onset_above_band_gap_eV": 0.43, "onset_of_direct_absorption_at_10_per_μm_eV": 7.5, "direct_absorption_at_589_nm_per_μm": 0, "efficiency_of_an_ideal_solar_cell_0.5_μm_thick_by_direct_absorption_percent": 0.0}, "ground_state": {"method": "r²SCAN+rVV10", "program": "dft", "energy_above_hull_meV_per_atom": 0, "magnetic_order": "none"}, "notes_on_the_results": {"notes": ["Every transition is moved up by 0.70 eV, which makes the least direct gap 6.22 eV, as in HSE06. That is also its band gap.", "The transition across r²SCAN+rVV10's least direct gap, at Γ, is forbidden or nearly so: its Kane energy 2|p|²/m is under 0.01 eV. The first transition at that point whose mean Kane energy is 1 eV or more lies 0.42 eV higher.", "Direct absorption that is under 1 per μm, but can still matter in a thick piece, begins at the least direct gap of 6.22 eV.", "Up to 13 eV, the mean ε₂, smoothed by 0.1 eV, has peaks of 0.76 at 7.7 eV, 5.2 at 8.9 eV, 5.4 at 9.9 eV and 4.2 at 11.3 eV."]}, "run_times": {"this_property": ["HSE06 single point with band energies (10 atoms, 16 k-points, bands at 2 k-points): 6 s on 16 vCPUs (AMD EPYC).", "r²SCAN+rVV10 single point with independent-particle optics (10 atoms, 4×4×4 k-mesh, 93 bands, k·p interpolation between the k-points): 28 s on 4 vCPUs (AMD EPYC).", "r²SCAN+rVV10 single point with independent-particle optics (10 atoms, 4×4×4 k-mesh, 1 k-point for the optics, 33 empty bands): 14 s on 4 vCPUs (AMD EPYC).", "Together these used 4.4 vCPU-minutes."]}}